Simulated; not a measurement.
{"property": "capture of carriers at a defect's level", "host": "α-Al₂O₃", "formula": "Al2O3", "space_group": "R-3c", "defect": "C on a site of Al next to La on a site of Al", "symbol": "C_Al–La_Al", "level": "(+3/+2)", "series": ["Capture at the levels of C_Al–La_Al in α-Al₂O₃", "Capture at the (+3/+2) level of C_Al in α-Al₂O₃, alone and with a neighbouring defect", "Capture at the (+3/+2) level of La_Al in α-Al₂O₃, alone and with a neighbouring defect"], "method": "Every value is calculated by DFT, and not measured, in our plane-wave PAW DFT code. Each is under its method's name: the screened hybrid HSE06; DD-r²SCAN, which is r²SCAN with a share of 1/ε∞ = 0.322 of unscreened exact exchange; the middle-range hybrid HISS; or plain r²SCAN, whose gap is too narrow. The cell has 190 sites, on r²SCAN's lattice, with one mean-value k-point and smooth cutoffs centred on 510 eV (HSE06 and HISS) and 540 eV (DD-r²SCAN and r²SCAN). Each charge's start came from a search of many sites, shapes and spins in r²SCAN and HSE06, on an earlier build. HSE06 relaxed those starts. To find two states that a downhill path joins, one charge's structure is then given the other charge and relaxed. Each method relaxed both states at those spins, and followed each along the line through the minima, with closed shells kept unpolarised. Lower electronic states were searched for at both minima's structures, and not at the other points. The points take a looser SCF tolerance than the default, which moved a test's energy by under 0.2 meV. Where the carrier leaves its orbital on the defect, the difference of the two curves is extended as a straight line. Levels have Kumagai and Oba's correction (Phys. Rev. B 89, 195205), and count from that method's own band edges. The ions beyond the cell are added, as a second vibration that a point charge displaces, to the relaxation energies, Huang–Rhys factors, light, barriers and cross-sections. Cross-sections follow Alkauskas, Yan and Van de Walle (Phys. Rev. B 90, 075202), on each method's anharmonic curves. All take HSE06's electron–phonon coupling with the bands within 26 meV of the edge, uncorrected for the cell's charge, and a point charge's Sommerfeld factor at HSE06's harmonic mean mass. That analysis is by our own code. There is no spin–orbit coupling, dispersion term, vibrational entropy or narrowing of the gap by vibrations.", "lab_check": {"result": "This kind missed most of the marks that were set before it was compared with measurements. Only its levels passed. The figures are HSE06's, mostly for Si, Ge and GaN, and no gate oxide or silicon nitride was checked.", "levels": "Passed in HSE06 and DD-r²SCAN, and missed in the other two. 55 of 57 were found, and missed by 0.13 eV on average (10% of the gap), and by up to 0.67. DD-r²SCAN's missed by 0.13, HISS's by 0.18 and r²SCAN's by 0.28. Differences within a host missed by 0.14 eV, which is 90% of their mean size, though those over 0.2 eV had the right sign in 93% of pairs. The only three in oxides (Ga₂O₃ and ZnO) were all about 0.4 eV too shallow (34 to 71% of their depth). HSE06's gaps of GaN and AlN are 8% too narrow, and the other hybrids' 5 to 16% too wide. Oxides' gaps may be further off.", "relaxation_energies": "Missed. 20 were too large by 0.17 eV on average (53% of the measured mean), as an offset and not a factor, and the other hybrids' were larger still. In GaN about 0.07 eV of that comes from how the measured ones are defined. Changes within a host were good to 28%, and those over 0.1 eV had the right sign in 96% of pairs. Ten phonon energies were 37% too low, largely as they leave out the ions beyond the cell.", "light": "Missed. All 16 energies were too low, by 0.45 eV on average (17%; DD-r²SCAN's missed by 12% and HISS's by 11%) and by up to 1.3 in ZnO, though changes over 0.2 eV within a host all had the right sign. Ten widths in GaN were within 11% on average, but their order was unreliable.", "cross_sections": "Missed badly. 30 of 44 got a value. The 16 that release under three times their relaxation energy were off by a median factor of 10, and by up to 10⁵. The other 14 were off by a median factor of about 6,000, and by up to 10¹⁰ or more, nearly all too low, as were all 7 at attractive centres.", "barriers": "Missed. The cross-sections' own had a value for only 11, which missed by 0.02 eV on average, or as much as their size. Of the 16 classical barriers on the curves, 8 were under 0.1 eV, and the rest were 0.12 to 2.3 eV. So a high barrier or a small cross-section here doesn't show that the real capture is slow."}, "known_error": "A random sample, of 69 levels of 25 defects, was repeated in HSE06 in a cell about twice as large, at one k-point. In gaps over 2 eV the levels moved by 0.3% of the gap on average, the relaxation energies by 1.5% of their mean and the barriers by 5% of theirs. In narrower gaps those were 1.3%, 7% and 27%, the last mostly in a few cases. Cross-sections typically moved under twofold, but at worst by over 10⁵ (in Ge). By the later, fuller set of those repeats, about one in nine distances between the minima, and one in seven Huang–Rhys factors, moved by 10% or more. Searching 26 crossings in all coordinates changed their barriers by about 20% of their mean, and lowered 5 by over 0.1 eV. In a small cell, VASP's HSE06 repeated 172 sums of the two relaxation energies to 0.3% of their mean in the wider gaps, and to 0.5% in the narrower. In one more it ended in another electronic state, and was 55% higher. A barrier that rests on an extended curve is rough. Searching 61 defects again, with three times the random moves, found a lower state at 7 of their 183 stable charges (4%).", "definitions": "Q is the mass-weighted distance along the straight line from the higher charge's minimum (x = 0) to the lower's (x = 1). A charge's relaxation energy is its energy at the other's structure above its own minimum. Its phonon energy is from the cell's curvature along Q about that minimum, and its Huang–Rhys factor counts the phonons in its relaxation. A barrier on the curves is the least classical energy at which the two states meet, with the carrier at its band's edge. Tunnelling or a crossing off the line can make a real activation energy far lower, and a repulsive centre's field adds to it. Marcus's is (released − λ)²/4λ, for the mean relaxation energy λ, where the two are within twofold. A capture is inverted if it releases more than the final charge's relaxation energy. Light's energies are vertical ones, between the level and that band's edge. They're given where they lie in the gap and both charges keep the carrier on the defect, and don't show that it glows. A width is at half height, for a Gaussian. It takes one vibration along the line for all those in the cell, and so is narrower than they would give wherever soft and stiff ones both take part. A cross-section is for direct capture by many phonons alone, into one final structure, and is the coefficient over √(3kT/m), with the density-of-states mass. It leaves out capture through excited or hydrogen-like states, other vibrations, Auger capture and light, so a real one can be far larger. The carrier is taken to be in its band, though many oxides trap holes by themselves. A host's atom between the sites, with an empty site beside it, has sometimes just swung aside by about 1 Å, with its bonds whole. A small v is a vacancy.", "notes_with_values_in_HSE06_unless_they_name_another_method": ["Some of these results are doubtful; see the notes after them."], "band_gap_eV": {"HSE06": 8.11, "DD-r²SCAN": 10.15, "HISS": 9.45, "r²SCAN": 7.15}, "level_above_valence_band_eV": {"HSE06": 0.13, "DD-r²SCAN": 1.11, "HISS": 0.56, "r²SCAN": -0.45}, "distance_between_the_minima_u½Å": {"HSE06": 1.99, "DD-r²SCAN": 2.32, "HISS": 2.29, "r²SCAN": 1.36}, "longest_move_of_an_atom_Å": {"HSE06": 0.18, "DD-r²SCAN": 0.21, "HISS": 0.21, "r²SCAN": 0.11}, "part_of_each_relaxation_energy_from_ions_beyond_the_cell_eV": 0.39, "states": [{"charge": 3, "net_spin_μB": 0, "structure_in_HSE06": "One C lies 0.94 Å from a 6-fold site of Al, with 3 O at 1.28 to 1.29 Å. One La lies 0.52 Å from a 6-fold site of Al, with 10 O at 2.14 to 3.03 Å. Those two atoms are 3.22 Å apart.", "relaxation_is_a_rough_one_from_an_extended_curve_in": "r²SCAN", "relaxation_energy_eV": {"HSE06": 0.98, "DD-r²SCAN": 1.41, "HISS": 1.36, "r²SCAN": 0.58}, "phonon_energy_meV": {"HSE06": 43, "DD-r²SCAN": 46, "HISS": 45, "r²SCAN": 31}, "Huang_Rhys_factor": {"HSE06": 17.0, "DD-r²SCAN": 26.0, "HISS": 25.0, "r²SCAN": 9.6}}, {"charge": 2, "net_spin_μB": 1, "structure_in_HSE06": "One C lies 0.95 Å from a 6-fold site of Al, with 3 O at 1.28 to 1.29 Å. One La lies 0.53 Å from a 6-fold site of Al, with 11 O at 2.14 to 3.05 Å. Those two atoms are 3.22 Å apart.", "relaxation_energy_eV": {"HSE06": 1.61, "DD-r²SCAN": 1.92, "HISS": 1.91, "r²SCAN": 0.86}, "phonon_energy_meV": {"HSE06": 54, "DD-r²SCAN": 53, "HISS": 53, "r²SCAN": 49}, "Huang_Rhys_factor": {"HSE06": 26.0, "DD-r²SCAN": 33.0, "HISS": 32.0, "r²SCAN": 13.0}}], "electron_capture": {"reaction": "C_Al–La_Al(+3) + e⁻ → C_Al–La_Al(+2)", "centre": "attractive", "energy_released_eV": {"HSE06": 7.99, "DD-r²SCAN": 9.04, "HISS": 8.88, "r²SCAN": 7.6}, "barrier_rests_on_an_extended_curve_in": "HSE06, DD-r²SCAN, HISS and r²SCAN", "barrier_on_the_curves_eV": {"HSE06": "over 2.5", "DD-r²SCAN": "over 2.5", "HISS": "over 2.5", "r²SCAN": "over 2.5"}, "Marcus's_barrier_eV": {"HSE06": "over 2.5", "DD-r²SCAN": "over 2.5", "HISS": "over 2.5", "r²SCAN": "over 2.5"}, "emitted_light_eV": {"HSE06": 6.38, "DD-r²SCAN": 7.13, "HISS": 6.97, "r²SCAN": 6.74}, "its_width_at_0_K_eV": {"HSE06": 0.74, "DD-r²SCAN": 0.79, "HISS": 0.79, "r²SCAN": 0.62}, "doubts_on_the_cross_section": "In HSE06 the capture releases over three times its relaxation energy, where one vibration gives far too little, and other routes usually take over. An attractive centre often captures much faster through its hydrogen-like states.", "direct_multiphonon_cross_section_at_300_K_cm²": {"HSE06": "under 1e-24", "DD-r²SCAN": "under 1e-24", "HISS": "under 1e-24", "r²SCAN": "under 1e-24"}, "in_HSE06": {"coupling_eV_per_u½Å": 0.032, "coupling_taken_at": "C_Al–La_Al(+3)", "Sommerfeld_factor_at_300_K": 30.0}}, "hole_capture": {"reaction": "C_Al–La_Al(+2) + h⁺ → C_Al–La_Al(+3)", "centre": "repulsive", "energy_released_eV": {"HSE06": 0.13, "DD-r²SCAN": 1.11, "HISS": 0.56, "r²SCAN": -0.45}, "barrier_rests_on_an_extended_curve_in": "DD-r²SCAN", "barrier_on_the_curves_eV": {"DD-r²SCAN": 0.04}, "Marcus's_barrier_eV": {"HSE06": 0.26, "DD-r²SCAN": 0.05, "HISS": 0.18, "r²SCAN": 0.48}, "absorbed_light_that_frees_the_carrier_eV": {"HSE06": 1.74, "DD-r²SCAN": 3.02, "HISS": 2.47, "r²SCAN": 0.41}, "doubts_on_the_cross_section": "A point charge overstates the repulsion of so heavy or weakly screened a carrier.", "direct_multiphonon_cross_section_at_300_K_cm²": {"HSE06": "under 1e-24", "DD-r²SCAN": 7.7e-22, "HISS": 5.8e-24, "r²SCAN": "under 1e-24"}, "in_HSE06": {"coupling_eV_per_u½Å": 0.0054, "coupling_taken_at": "C_Al–La_Al(+3)", "Sommerfeld_factor_at_300_K": 5.9e-06}}, "agreement_between_methods": {"the_level_lies": {"in the gap's lower half": "HSE06, DD-r²SCAN and HISS", "outside the gap": "r²SCAN"}, "the_lower_barrier_on_the_curves_is": {"the hole's": "HSE06, DD-r²SCAN, HISS and r²SCAN"}, "the_electron's_capture_is": {"inverted": "HSE06, DD-r²SCAN, HISS and r²SCAN"}, "the_hole's_capture_is": {"not inverted": "HSE06, DD-r²SCAN, HISS and r²SCAN"}, "range_of_λ_among_the_hybrids_as_percent_of_its_mean": 24}, "atoms_in_HSE06": {"orbital_that_takes_the_carrier": "By Löwdin's projections at x = 0.5 and one k-point, which can make like atoms differ, it has 37% on O10 (mostly p), 33% on O6 (mostly p) and 6% on La1 (mostly p), and 10% on the half of the atoms that is furthest from the defect.", "bonds_and_near_distances_that_change_most_Å_from_+3_to_+2": ["Al1–O10 2.230 → 1.993", "O6–O10 2.11 → 2.32", "O10–Al3 1.943 → 1.802", "O8–Al1 1.801 → 1.897", "O6–La1 2.235 → 2.142", "Al2–O11 1.889 → 1.977", "O9–La1 3.134 → 3.051"], "columns": "atom | place at x = 0, in Å from the defect's middle | move to x = 1, in Å | moments at x = 0 and 1, in μB | Bader charges likewise", "nearest_atoms": ["C1 | -0.03 -1.30 0.95 | 0.00 0.00 0.00 | 0.00 0.00 | 2.40 2.40", "La1 | 0.03 1.30 -0.95 | -0.08 -0.01 -0.01 | 0.02 0.06 | 2.18 2.16", "O1 | 0.61 -0.19 0.99 | 0.00 0.00 0.00 | 0.00 0.00 | -1.39 -1.39", "O2 | 0.62 -2.41 0.90 | 0.00 0.00 0.01 | 0.00 0.00 | -1.42 -1.42", "O3 | -1.32 -1.30 0.99 | 0.00 0.00 0.00 | 0.00 0.00 | -1.41 -1.41", "O4 | -1.01 -0.52 -1.37 | -0.02 -0.04 -0.01 | 0.45 0.47 | -1.19 -1.18", "O5 | -1.07 3.13 -1.32 | -0.01 0.03 0.01 | 0.00 0.00 | -1.62 -1.63", "O6 | 2.19 1.69 -1.38 | -0.15 -0.10 0.04 | -0.32 0.01 | -1.38 -1.62", "O7 | 0.79 2.71 0.94 | -0.01 0.00 0.00 | 0.01 0.01 | -1.66 -1.66", "O8 | 0.68 2.94 -3.41 | 0.04 0.00 0.02 | 0.00 0.00 | -1.72 -1.71", "O9 | -3.07 1.58 -1.30 | 0.01 0.00 0.00 | 0.00 0.00 | -1.71 -1.71", "Al1 | 2.37 2.91 -2.77 | 0.10 -0.04 0.14 | -0.01 0.00 | 2.58 2.59", "O10 | 3.94 2.87 -1.19 | 0.00 0.06 -0.10 | -0.50 0.00 | -1.26 -1.71", "Al2 | 4.82 1.41 -0.42 | -0.04 0.09 -0.07 | -0.01 0.00 | 2.59 2.59", "Al3 | 4.80 4.28 -2.21 | 0.00 -0.02 0.06 | -0.01 0.00 | 2.59 2.59", "O11 | 5.47 0.20 0.86 | 0.01 0.02 -0.01 | 0.00 0.00 | -1.72 -1.72"]}, "curves_in_HSE06": {"columns": "x | Q in u½Å | the cell's energy in eV above its own minimum, of C_Al–La_Al(+3) | of C_Al–La_Al(+2). Brackets mark a point that the curve leaves out, as one charge's electrons are changing their state there or before it, and a dash one that wasn't obtained.", "points": ["-1.63 | -3.25 | 2.571 | (4.634)", "-1.20 | -2.39 | 1.401 | (3.375)", "-0.80 | -1.59 | 0.607 | (2.534)", "-0.41 | -0.81 | 0.156 | (1.971)", "0.00 | 0.00 | 0.000 | 1.215", "0.25 | 0.50 | 0.054 | 0.712", "0.50 | 1.00 | 0.201 | 0.325", "0.75 | 1.49 | 0.403 | 0.083", "1.00 | 1.99 | (0.584) | 0.000", "1.33 | 2.64 | (0.807) | 0.150", "1.65 | 3.29 | (1.270) | 0.612", "1.97 | 3.93 | – | 1.414", "2.30 | 4.58 | – | 2.617"]}, "host_crystal": {"primitive_cell_Å": ["-4.7596 0.0000 0.0000", "2.3798 -4.1219 0.0000", "-2.3798 1.3740 4.3321"], "supercell_matrix": [[-2, -3, -1], [0, 2, -1], [3, 0, -1]], "nearest_image_Å": 12.7, "means_over_directions_in_r²SCAN": {"optical_permittivity": 3.1, "static_permittivity": 10.1, "mean_longitudinal_optical_phonon_meV": 108}, "masses_of_one_band_and_valley_in_HSE06": {"electron": {"density_of_states": 0.38, "harmonic_mean": 0.38}, "hole": {"density_of_states": 2.1, "harmonic_mean": 0.9}}}, "notes_on_the_results": {"notes_with_values_in_HSE06_unless_they_name_another_method": ["The search for starts, in HSE06 or r²SCAN, met a state well under its own lowest C_Al–La_Al(+3), at this charge or another, in which the host had rearranged further or another defect had formed. That state wasn't taken as a start.", "In the search for starts C_Al–La_Al(+3) had another spin within 0.1 eV, so its spin is undecided.", "C_Al–La_Al(+3) has opposed moments, and may be a broken-symmetry stand-in for its true spin state.", "In HSE06, DD-r²SCAN and HISS the charge correction of C_Al–La_Al(+3) is large or fits poorly, so the level is less sure.", "In HSE06, DD-r²SCAN, HISS and r²SCAN C_Al–La_Al(+2) changes its electronic state on the way to the conduction band, probably as its remaining hole hops to the carrier's atom. Its curve is extended from before that change.", "In HSE06, DD-r²SCAN and HISS the carrier changes its orbital on the defect between the minima. The curves keep to one orbital, so barriers beyond that change are less sure.", "In r²SCAN the level lies outside the gap, so one of the two charges would give up its carrier to a band."]}, "run_times": ["HSE06 relaxation and search for lower electronic states in our DFT code, 3 runs (190 atoms): 25 to 31 s each on one H100.", "HSE06 in our DFT code: both charges' relaxations, the points of both curves, and the searches for lower electronic states (190 atoms): 223 s on one H100.", "HSE06 relaxation of the perfect supercell, and band edges in the primitive cell, in our DFT code (190 atoms): 22 s on one H200.", "HSE06 electron–phonon couplings with the band edges in our DFT code (190 atoms): 152 s on one H100.", "DD-r²SCAN in our DFT code: both charges' relaxations, the points of both curves, and the searches for lower electronic states (190 atoms): 257 s on one H100.", "DD-r²SCAN relaxation of the perfect supercell, and band edges in the primitive cell, in our DFT code (190 atoms): 14 s on one H200.", "HISS in our DFT code: both charges' relaxations, the points of both curves, and the searches for lower electronic states (190 atoms): 253 s on one H100.", "HISS relaxation of the perfect supercell, and band edges in the primitive cell, in our DFT code (190 atoms): 28 s on one H200.", "r²SCAN in our DFT code: both charges' relaxations, the points of both curves, and the searches for lower electronic states (190 atoms): 904 s on 32 vCPUs (AMD EPYC 9755).", "r²SCAN relaxation of the perfect supercell, and band edges in the primitive cell, in our DFT code (190 atoms): 12 s on 32 vCPUs (AMD EPYC)."]}